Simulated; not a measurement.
{"formula": "Li3Zn(CO3)(PO4)", "space_group": "P2_1", "property": "refractive index and optical absorption", "method": {"name": "r²SCAN by independent particles, moved to HSE06's gap, without excitons, local fields, phonons or spin–orbit coupling", "program": "dft", "known_error": "In our tests on 54 crystals with direct gaps over 1.2 eV, it missed the refractive index measured below the gap by 3% on average, while Abbe numbers were about a quarter too high, and absorption near the edge was often only half the measured."}, "notes": ["The onsets share the error of HSE06's gap. In our tests on 19 crystals other than halides to which it gave over 6 eV, HSE06 missed the measured gap, mostly an edge of absorption, by 0.65 eV on average, and was usually too narrow.", "The remaining notes are on the crystal's structure and ground state.", "The gap in r²SCAN is typically 20 to 30% too narrow, by our tests."], "caution": "The crystal's structure or ground state is in some doubt; see the notes after the results.", "structure": {"cell": {"a": 4.987, "b": 6.393, "c": 8.31, "beta": 91.27}, "sites": [["Li", "2a", 0.0392, 0, 0.0027], ["Li", "2a", 0.4165, 0.7045, 0.8171], ["Li", "2a", 0.4469, 0.8778, 0.4707], ["Zn", "2a", 0.0441, 0.2263, 0.7169], ["C", "2a", 0.4674, 0.7174, 0.1249], ["P", "2a", 0.0399, 0.2281, 0.3362], ["O", "2a", 0.0476, 0.9178, 0.7667], ["O", "2a", 0.0756, 0.5412, 0.7617], ["O", "2a", 0.1037, 0.7441, 0.5013], ["O", "2a", 0.2147, 0.7332, 0.088], ["O", "2a", 0.3435, 0.2077, 0.3658], ["O", "2a", 0.3646, 0.1916, 0.9872], ["O", "2a", 0.4552, 0.2295, 0.7268]], "relaxed_in": "r²SCAN", "starting_structure": "a calculated one from the Materials Project"}, "values": {"refractive_index_at_long_wavelengths": 1.6, "electronic_permittivity": 2.57, "refractive_index_at_589_nm": 1.62, "refractive_index_at_589_nm_by_polarisation": {"along b": 1.57, "at 43° from c": 1.63, "at 44° from a": 1.64}, "birefringence_at_long_wavelengths": 0.072, "birefringence_at_589_nm": 0.074, "abbe_number": 73, "onset_of_direct_absorption_at_1_per_μm_eV": 7.34, "onset_above_band_gap_eV": 0.79, "onset_of_direct_absorption_at_10_per_μm_eV": 8.29, "direct_absorption_at_589_nm_per_μm": 0, "efficiency_of_an_ideal_solar_cell_0.5_μm_thick_by_direct_absorption_percent": 0.0}, "ground_state": {"method": "r²SCAN", "program": "dft", "energy_above_hull_meV_per_atom": 38, "magnetic_order": "none"}, "notes_on_the_results": {"notes": ["Every transition is moved up by 1.33 eV, which makes the least direct gap 6.98 eV, as in HSE06. The band gap in HSE06 is 6.55 eV, and without phonons nothing is absorbed between the two.", "The transition across r²SCAN's least direct gap, at Γ, is forbidden or nearly so: its Kane energy 2|p|²/m is under 0.01 eV. The first transition at that point whose mean Kane energy is 1 eV or more lies 1.15 eV higher.", "Direct absorption that is under 1 per μm, but can still matter in a thick piece, begins at the least direct gap of 6.98 eV.", "Some polarisation reaches 1 per μm at 7.20 eV, and at 7.64 eV all of them do, a spread of 0.44 eV. The first polarisation lies along b and the last at 9° from a, 90° apart.", "Up to 14 eV, the mean ε₂, smoothed by 0.1 eV, has peaks of 3.7 at 9.2 eV and 2.6 at 13.2 eV.", "The remaining notes are on the crystal's structure and ground state.", "Learned potentials relaxed some other structures of this formula and put them higher, and DFT didn't calculate them, so one may still be lower."]}, "run_times": {"this_property": ["HSE06 single point with band energies (26 atoms, 24 k-points, bands at 4 k-points): 48 s on 16 vCPUs (Intel Xeon).", "r²SCAN single point with independent-particle optics (26 atoms, 72 k-points, 36-point k-mesh for the optics, 140 bands, k·p interpolation between the k-points): 81 s on 4 vCPUs (Intel Xeon).", "r²SCAN single point with independent-particle optics (26 atoms, 72 k-points, 1 k-point for the optics, 47 empty bands): 86 s on 4 vCPUs (Intel Xeon).", "Together these used 24 vCPU-minutes."]}}